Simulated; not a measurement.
{"material": "amorphous Fe₆₇B₁₇P₁₆", "nominal_atomic_percent": {"B": 17.0, "Fe": 67.0, "P": 16.0}, "how_its_cells_were_made": "The learned potential PET-OMat-S 1.0 cooled 4 melts of about 100 atoms (starting temperature 2200 to 2400 K) at 62 to 65 K/ps, with its pressure corrected to DFT's, to 45% of their starting temperature, and then to 300 K in a few ps. VASP, in r²SCAN at one k-point, with collinear spin from a ferromagnetic start, then relaxed each glass's atoms and volume at 0 K. So fast a quench leaves more disorder than a real glass has, and the composition may really crystallise or unmix.", "cell": "Number 1 of 4. One cell's values scatter about the glass's.", "atoms_in_the_cell": {"B": 16, "Fe": 65, "P": 16}, "structure": {"method": "A learned potential's quench, relaxed in r²SCAN by VASP.", "cubic_cell_side_angstrom": 10.117, "positions_angstrom": {"B": [[4.87, 0.03, 8.71], [5.58, 1.67, 5.94], [9.13, 8.17, 3.82], [5.91, 7.01, 7.54], [6.77, 8.3, 3.63], [6.12, 2.45, 0.19], [6.48, 3.24, 6.17], [5.22, 7.36, 0.88], [7.39, 7.99, 7.4], [1.62, 6.53, 6.53], [6.86, 6.97, 0.49], [9.86, 7.13, 1.02], [9.81, 4.17, 0.57], [8.14, 10.03, 1.21], [4.22, 1.84, 4.83], [8.73, 4.63, 9.36]], "Fe": [[6.15, 6.47, 2.5], [8.09, 9.93, 3.39], [3.67, 2.0, 2.78], [10.02, 5.17, 7.26], [3.83, 0.71, 6.69], [6.16, 9.82, 6.99], [8.54, 8.33, 9.89], [9.58, 7.52, 7.44], [0.15, 6.06, 9.46], [6.08, 5.0, 4.91], [1.07, 5.31, 1.51], [7.97, 3.75, 7.63], [5.73, 0.09, 4.34], [2.49, 7.4, 4.61], [2.23, 2.18, 5.28], [9.43, 1.39, 2.19], [6.49, 1.39, 1.99], [6.5, 4.54, 9.99], [3.9, 6.28, 6.42], [8.18, 7.85, 2.06], [2.6, 2.57, 7.71], [5.86, 2.13, 8.07], [1.85, 4.67, 5.57], [5.87, 4.94, 7.34], [0.44, 7.14, 2.87], [4.32, 3.43, 6.31], [5.06, 3.63, 1.61], [6.28, 9.04, 1.56], [6.94, 0.55, 9.72], [7.65, 6.25, 8.7], [5.95, 2.76, 4.14], [0.72, 1.03, 7.56], [3.7, 6.11, 1.74], [2.39, 4.99, 7.92], [9.16, 3.81, 2.64], [1.76, 8.88, 6.38], [8.01, 8.68, 5.48], [7.65, 1.4, 5.96], [0.04, 6.95, 5.23], [9.91, 1.72, 4.8], [3.12, 0.03, 4.07], [8.24, 2.75, 0.3], [5.91, 7.5, 5.42], [6.19, 8.38, 9.17], [4.78, 6.23, 9.24], [8.4, 5.65, 1.09], [2.04, 0.32, 1.46], [0.13, 3.15, 8.85], [9.75, 0.69, 9.95], [3.76, 4.07, 4.13], [8.39, 3.9, 5.18], [4.3, 1.54, 10.05], [2.6, 10.01, 8.8], [2.91, 3.84, 0.05], [0.97, 2.76, 1.28], [10.06, 9.22, 1.72], [8.21, 6.18, 3.89], [4.5, 8.25, 3.11], [3.9, 8.77, 0.25], [4.24, 8.39, 7.74], [2.13, 7.41, 8.29], [8.57, 9.69, 7.81], [7.85, 6.17, 6.3], [1.57, 7.94, 0.54], [0.73, 9.48, 4.01]], "P": [[2.47, 6.03, 9.95], [9.75, 10.0, 5.91], [4.39, 6.19, 4.04], [4.46, 0.16, 1.94], [8.01, 2.07, 3.75], [0.37, 3.1, 6.42], [2.67, 4.02, 2.27], [4.49, 3.8, 8.7], [4.05, 8.81, 5.59], [0.53, 8.99, 8.78], [0.39, 5.15, 3.83], [1.85, 1.78, 9.72], [2.25, 8.42, 2.58], [6.96, 4.38, 2.74], [8.33, 1.66, 8.31], [1.35, 1.55, 3.25]]}}, "density": {"method": "The volume that VASP's r²SCAN gave after the learned potential's quench.", "known_error": "Against 31 measured amorphous metals it was 3% high on average, and its root-mean-square error in a change was 9%.", "g_per_cm3": 6.89}}